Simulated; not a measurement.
{"formula": "Fe3Pd6Pt", "space_group": "P2_1/m", "property": "relaxed structure and formation energy", "method": {"name": "r²SCAN", "program": "dft", "known_error": "On magnetic metals in our tests, it missed measured formation enthalpies by 0.08 eV per atom and volumes by 2% on average. Its competing phases and elements may have used any of our builds. Put on one zero, their energies agreed within 0.13 meV per atom in nine of ten, but about one magnetic run in fifty ended in another state."}, "notes": ["A learned potential took the relaxation's first steps, and DFT finished it. No distortion of lower symmetry was looked for, except any that an order of spins or orbitals brings, so the crystal may be unstable against one.", "The values with spin–orbit coupling rest on a further run, with no atom moved and the spins started along c. All the others leave it out.", "The hull is built from a list of measured and predicted phases of these elements, in the same method. Most of those were relaxed by a learned potential and then loosely by DFT, which in a few left the potential's cell as it was.", "In our tests the cohesive energies of 22 transition metals missed by 0.4 eV per atom on average, and a compound carries its elements' errors in proportion.", "The states at the Fermi level are averaged over about 0.1 eV.", "A label such as Fe1 counts that element's sites, in the structure's order.", "The formation energy is relative to ferromagnetic bcc Fe, fcc Pd (ferromagnetic in r²SCAN, unlike the real metal; the moments lower that metal by about 10 meV per Pd atom) and fcc Pt.", "Our list of phases has no other structure of this formula, so none was compared.", "r²SCAN puts the magnetic metals Cr, Fe and Co too low in energy beside many of their compounds, so one that has been made can seem unstable, most of all where that element is among its competing phases. In our tests, the formation energies of CoSb, Co₂P, Zr₂Co, HfCo₂, FeGe, FeSi and Cr₃Si lay about 0.1 to 0.2 eV per atom above measured ones, but those of Pt's alloys with Cr or Fe (CrPt₃, FePt, FePt₃ and Fe₃Pt) lay about as far below.", "r²SCAN can give a metal moments that are too large, or that the real one lacks, and can choose the wrong order."], "structure": {"cell": {"a": 7.211, "b": 4.468, "c": 9.593, "beta": 111.05}, "sites": [["Fe", "2e", 0.0809, 0.25, 0.2256], ["Fe", "2e", 0.2914, 0.25, 0.0205], ["Fe", "2e", 0.6813, 0.25, 0.6146], ["Pd", "2e", 0.0811, 0.25, 0.7307], ["Pd", "2e", 0.3004, 0.25, 0.5262], ["Pd", "2e", 0.465, 0.25, 0.3137], ["Pd", "2e", 0.4951, 0.25, 0.8336], ["Pd", "2e", 0.6959, 0.25, 0.129], ["Pd", "2e", 0.8948, 0.25, 0.9272], ["Pt", "2e", 0.8914, 0.25, 0.4305]], "relaxed_in": "r²SCAN", "before_relaxation": {"source": "a calculated one from the Alexandria database", "space_group": "P2_1/m", "cell": {"a": 7.249, "b": 4.467, "c": 9.561, "beta": 109.2}, "sites": [["Fe", "2e", 0.099, 0.25, 0.2345], ["Fe", "2e", 0.2943, 0.25, 0.0315], ["Fe", "2e", 0.6991, 0.25, 0.6302], ["Pd", "2e", 0.0937, 0.25, 0.7346], ["Pd", "2e", 0.3067, 0.25, 0.5314], ["Pd", "2e", 0.4843, 0.25, 0.3237], ["Pd", "2e", 0.5031, 0.25, 0.8386], ["Pd", "2e", 0.7033, 0.25, 0.132], ["Pd", "2e", 0.8994, 0.25, 0.9296], ["Pt", "2e", 0.8974, 0.25, 0.4338]]}}, "values": {"formation_energy_eV_per_atom": -0.127, "energy_above_hull_meV_per_atom": 68, "cohesive_energy_eV_per_atom": 4.55, "band_gap_eV": 0.0, "states_at_fermi_level_per_eV_per_atom": 0.54, "unenhanced_sommerfeld_coefficient_mJ_per_K2_per_mol_of_atoms": 1.27, "density_g_per_cm3": 11.53, "volume_Å3_per_atom": 14.42, "magnetic_order": "ferromagnetic", "kind_of_order_is_decided_in_this_method": true, "net_moment_μB_per_formula_unit": 12.27, "formation_energy_with_spin_orbit_eV_per_atom": -0.123, "band_gap_with_spin_orbit_eV": 0.0, "states_at_fermi_level_with_spin_orbit_per_eV_per_atom": 0.55, "dimensions_of_bonding": 3, "is_polar": false, "nearest_neighbours_Å": {"Fe–Pd": 2.57, "Pd–Pd": 2.68, "Pd–Pt": 2.71}, "neighbours": {"Fe1": "8 Pd at 2.59 to 2.75 Å, 1 Pt at 2.77 Å and 3 Fe (1 at 2.88 and 2 at 2.90 Å) [anticuboctahedron]", "Fe2": "11 Pd at 2.64 to 2.79 Å and 1 Fe at 2.88 Å [anticuboctahedron]", "Fe3": "9 Pd at 2.57 to 2.87 Å, 1 Pt at 2.71 Å and 2 Fe at 2.90 Å [anticuboctahedron]", "Pd1 and Pd2": "4 Fe at 2.57 to 2.75 Å, 5 Pd at 2.68 to 2.93 Å and 3 Pt at 2.71 to 2.76 Å [anticuboctahedron]", "Pd3": "5 Fe at 2.59 to 2.74 Å, 6 Pd at 2.70 to 2.89 Å and 1 Pt at 2.87 Å [anticuboctahedron]", "Pd4": "8 Pd at 2.68 to 2.79 Å and 4 Fe (1 at 2.70, 2 at 2.79 and 1 at 2.87 Å) [anticuboctahedron]", "Pd5": "4 Fe (1 at 2.59, 2 at 2.67 and 1 at 2.72 Å), 7 Pd at 2.68 to 2.83 Å and 1 Pt at 2.72 Å [anticuboctahedron]", "Pd6": "7 Fe at 2.67 to 2.84 Å and 5 Pd at 2.68 to 2.79 Å [anticuboctahedron]", "Pt": "8 Pd at 2.71 to 2.87 Å, 2 Fe at 2.71 and 2.77 Å and 2 Pt at 2.78 Å [anticuboctahedron]"}, "lowest_mixture_of_other_formulas": [{"formula": "Fe2Pd7", "space_group": "Fmmm", "share_of_atoms": 0.6, "formation_energy_eV_per_atom": -0.157, "structure_is_by_analogy": true}, {"formula": "FePd2", "space_group": "I4/mmm", "share_of_atoms": 0.2, "formation_energy_eV_per_atom": -0.161, "structure_is_from": "Alexandria"}, {"formula": "FePt", "space_group": "P4/mmm", "share_of_atoms": 0.2, "formation_energy_eV_per_atom": -0.341, "structure_is_from": "the Materials Project"}], "energy_above_that_mixture_meV_per_atom": 68}, "run_times": {"relaxation_and_ground_state": ["The learned potential PET-OMat, first guess at the structure, which DFT may not use (20 atoms): 13 s on 4 vCPUs (AMD EPYC).", "r²SCAN single point (20 atoms, 36 k-points, spin-polarised): 21 s on 4 vCPUs (AMD EPYC).", "r²SCAN single point, 44 runs: from 7 s (20 atoms, 120 k-points, light settings) to 1.8 min (80 atoms, 36 k-points, spin-polarised, light settings) on 16 vCPUs, summing to 21 min.", "r²SCAN relaxation, 2 runs (spin-polarised): 52 s (20 atoms, 140 k-points, 8 steps) and 3.0 min (40 atoms, 70 k-points, 4 steps) on 16 vCPUs.", "r²SCAN single point with band energies, 2 runs (20 atoms, 320 k-points, bands at 117 k-points, spin-polarised): 61 to 62 s each on 16 vCPUs (AMD EPYC).", "r²SCAN single point with density of states (20 atoms, 72 k-points, 576-point k-mesh for the density of states, spin-polarised): 32 s on 16 vCPUs (AMD EPYC).", "r²SCAN+SOC single point with density of states (20 atoms, 72 k-points, 576-point k-mesh for the density of states): 6.4 min on 16 vCPUs (Intel Xeon).", "Together these used 9.2 vCPU-hours."]}}